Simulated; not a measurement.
{"series": "Guests making the same hops into vacancies of amorphous Ir₄₅Ta₅₅, in which only the guest changes", "guest": "Bi", "host": "amorphous Ir₄₅Ta₅₅", "what": "One Bi atom on a site of Ir or Ta, hopping into a vacancy of that site's element beside it. A real glass needn't diffuse by vacancies, which can close up, above all when it's warm.", "method": "Plane-wave PAW DFT in our DFT code, in neutral cells at the host's own lattice, with a Gaussian smearing of 0.1 eV and no vibrational terms. r²SCAN relaxed the atoms to about 0.025 eV/Å, and ran climbing-image elastic bands to 0.06, at the one k-point (¼, ¼, ¼) and without the program's default test that a top has only one unstable direction. Its energies are single points with a search for lower electronic states, on a shifted 2×2×2 mesh, with a smooth cutoff centred on 570 eV, and are extrapolated to no smearing. PBEsol and RPBE have the same structures, scaled to the host's volume in that functional, with no relaxation or search of their own, so a very low barrier can come out negative. They start from r²SCAN's state, or for a foreign guest from V to Ni afresh, with a moment on it.", "search": "The learned potential PET-MAD-S 1.6 tried 24 random vacancies, each with up to three of its nearest like atoms. 20 stayed open at both ends of a hop with a barrier, and each took its easiest such hop. r²SCAN ran 12 of them for the host's own atom, and these are among those that it confirmed. So they aren't a fair sample of all its sites, and probably favour that atom over a guest. A guest starts from that atom's band. The potential also relaxed three bowed paths for it, and r²SCAN ran the lowest that went another way, if that was about as low. Other neighbours' hops, and the vacancy's way back round the guest, weren't tried.", "definitions": "The substitution energy is that of exchanging a host atom for the guest, with both elements as reservoirs. It and the binding count from any lower state to which the host relaxed once its atom was put back (host_settled_by_eV). A vacancy's formation energy is against its own element too. The binding is positive where the guest makes the vacancy cheaper to form. The barrier is the path's top over its start. The activation over the host's own atom is the guest's barrier, less that atom's on the same hop and less the binding. An element's reference is its crystal, relaxed in each functional: rhombohedral Bi; face-centred cubic Ir; body-centred cubic Ta. A rate is (kT/h) exp(−barrier/kT), with that prefactor assumed, for a guest that is already at the start. It ignores the hop back, and so is no rate of diffusion. Neighbours lie within 0.45 Å of the sum of the two covalent radii. Charges and volumes are Bader's, and are null where the program warned of unstable basins at or beside the guest, and for Be, whose charges proved erratic. Moments are Hirshfeld's, and in a host that is otherwise no magnet a small one on the cell alone may be an artefact. atoms_near lists those within 3.6 Å of the guest, by their x, y and z from it in Å. band is at the one k-point, and gives each image's distance of the guest from its start in Å, and its energy in eV. Of the other bands, an unfinished one was usually stopped as too high, so its top is no saddle, and one to no well ends under 0.05 eV below its top. band's_warnings are the program's own codes. estimated_change_at_a_relaxed_volume_eV comes from the pressures and the bulk modulus, and isn't included in any value.", "lab_check": "This missed its check. In 14 cases in glasses of metals alone, changes between guests in the main method's mean activation over the host's own atom were set against those in measured activation energies of diffusion (Hahn et al., 1987; Dörner and Mehrer, 1991; Sharma et al., 1994; Faupel et al., 2003). They were off by a mean of 0.28 eV, or 99% of their measured size, and 3 of the 6 over 0.3 eV had the right sign. No barrier, binding, substitution energy or vacancy's energy was checked by itself.", "known_errors": "Sites differ, and one guest's barriers in one host scatter by a median 60% of their mean. A missed path leaves a barrier too high. Twice as many bowed paths from another seed moved 48 barriers by a mean of 0.000 eV (0.0% of their mean size). Going from the one k-point to the mesh moved 1309 barriers of voids and vacancies by a mean of 0.05 eV (5% of their mean size), and a 3×3×3 mesh then moved 16 voids' barriers by a mean of 0.02 eV (1% of their mean size). VASP's r²SCAN, on the same structures, differed from 23 barriers by a mean of 0.005 eV (0.5% of their mean size). The test of a top's order left 13 voids' barriers unchanged, 12 of them in metallic glasses. Three more, in trial cells of nitrides, gave no comparison, as the repeat found a lower start. No larger cell was tried.", "the_host": {"cells": "3 periodic cells with no surface, chosen from four or five for a low energy and no strong Bragg peak, though so small a cell can be partly ordered or demixed. Learned potentials quenched them from the melt (NEP89, under 1 GPa, at about 40 and 100 K/ps; PET-MAD-S 1.6 at about 70 K/ps). The learned PET-MAD-S 1.6 annealed each briefly and kept whichever of 630 or more local disturbances, swaps of unlike atoms among them, lowered it, and r²SCAN relaxed it to about zero stress. Such a glass can still settle further, and a deposited film can be more porous, less pure or crystalline.", "atoms_in_a_cell": {"Ir": 45, "Ta": 55}, "in_r²SCAN_without_spin": {"density_g_cm3": 18.39, "one_cell's_rough_bulk_modulus_GPa": 260, "states_at_the_Fermi_level_per_eV_and_atom": 0.63, "mean_Bader_charges_e": {"Ir": -1.43, "Ta": 1.17}}}, "over_the_hops": {"on_Ir_sites": {"substitution_energy_eV": {"count": 2, "mean": {"r²SCAN": 3.17, "PBEsol": 2.83, "RPBE": 3.08}, "r²SCAN's_range": [2.6, 3.75], "r²SCAN's_standard_error": 0.57, "methods'_agreement_beyond_0.05_eV": {"on_each_member's_sign": {"agree": 2, "disagree": 0}, "on_each_pair's_order": {"agree": 1, "disagree": 0}}}, "binding_to_the_vacancy_eV": {"count": 1, "mean": {"r²SCAN": 0.32, "PBEsol": 0.35, "RPBE": 0.31}, "methods'_agreement_beyond_0.05_eV": {"on_each_member's_sign": {"agree": 1, "disagree": 0}}}, "barrier_eV": {"count": 1, "mean": {"r²SCAN": 0.31, "PBEsol": 0.32, "RPBE": 0.28}, "methods'_agreement_beyond_0.05_eV": {"on_each_member's_sign": {"agree": 1, "disagree": 0}}}, "activation_over_the_host's_own_atom_eV": {"count": 1, "mean": {"r²SCAN": -0.82, "PBEsol": -0.88, "RPBE": -0.81}, "methods'_agreement_beyond_0.05_eV": {"on_each_member's_sign": {"agree": 1, "disagree": 0}}}}, "on_Ta_sites": {"substitution_energy_eV": {"count": 2, "mean": {"r²SCAN": 2.66, "PBEsol": 2.41, "RPBE": 2.64}, "r²SCAN's_range": [2.44, 2.89], "r²SCAN's_standard_error": 0.23, "methods'_agreement_beyond_0.05_eV": {"on_each_member's_sign": {"agree": 2, "disagree": 0}, "on_each_pair's_order": {"agree": 1, "disagree": 0}}}, "binding_to_the_vacancy_eV": null, "barrier_eV": null, "activation_over_the_host's_own_atom_eV": null}}, "hops": [{"hop": 1, "cell": 1, "between_sites_of": "Ta", "no_barrier": "From both sites the guest relaxed to within 1 Å of one place, so it makes no hop between them.", "no_binding": "The guest's places with and without the vacancy are 1.2 Å apart, so the difference between two sites might count as binding.", "substitution_energy_eV": {"r²SCAN": 2.44, "PBEsol": 2.28, "RPBE": 2.44}, "barrier_of_the_host's_own_atom_eV": {"r²SCAN": 0.3, "PBEsol": 0.21, "RPBE": 0.27}, "vacancy's_formation_energy_with_no_guest_eV": {"r²SCAN": 1.76, "PBEsol": 1.9, "RPBE": 1.63}, "in_r²SCAN": {"with_no_vacancy": {"distance_from_the_site_Å": 0.2, "neighbours": {"Ir": {"count": 5, "shortest_Å": 2.69, "mean_Å": 2.77}, "Ta": {"count": 6, "shortest_Å": 2.79, "mean_Å": 2.98}}, "charge_e": -0.08, "volume_Å³": 19.3, "moment_μB": 0.0}, "at_the_start": {"neighbours": {"Ir": {"count": 5, "shortest_Å": 2.63, "mean_Å": 2.93}, "Ta": {"count": 4, "shortest_Å": 2.85, "mean_Å": 3.07}}, "charge_e": 0.29, "volume_Å³": 21.6, "moment_μB": 0.0, "atoms_near": "Ir 1.35 2.04 -0.96; Ta -1.35 -2.19 1.22; Ir 1.60 -2.36 -0.25; Ir -1.23 2.66 -0.25; Ta -2.67 0.43 1.26; Ir -0.19 1.77 2.40; Ta 3.13 0.18 -0.30; Ir -0.10 -0.87 3.09; Ta -0.84 -2.73 -1.60; Ir -2.94 -1.30 -0.92; Ir 2.43 2.12 1.44"}}}, {"hop": 2, "cell": 1, "between_sites_of": "Ta", "no_barrier": "From both sites the guest relaxed to within 1 Å of one place, so it makes no hop between them.", "no_binding": "The guest's places with and without the vacancy are 2.0 Å apart, so the difference between two sites would count as binding.", "doubts": ["At the start, the guest lies over 1 Å from its place in the hop of the host's own atom."], "substitution_energy_eV": {"r²SCAN": 2.89, "PBEsol": 2.54, "RPBE": 2.83}, "barrier_of_the_host's_own_atom_eV": {"r²SCAN": 0.8, "PBEsol": 0.68, "RPBE": 0.75}, "vacancy's_formation_energy_with_no_guest_eV": {"r²SCAN": 2.48, "PBEsol": 2.58, "RPBE": 2.29}, "in_r²SCAN": {"with_no_vacancy": {"distance_from_the_site_Å": 0.1, "neighbours": {"Ir": {"count": 4, "shortest_Å": 2.77, "mean_Å": 2.88}, "Ta": {"count": 8, "shortest_Å": 2.79, "mean_Å": 2.97}}, "charge_e": -0.33, "volume_Å³": 20.3, "moment_μB": 0.0}, "at_the_start": {"neighbours": {"Ir": {"count": 5, "shortest_Å": 2.84, "mean_Å": 2.99}, "Ta": {"count": 7, "shortest_Å": 2.98, "mean_Å": 3.26}}, "charge_e": 0.18, "volume_Å³": 22.2, "moment_μB": 0.0, "atoms_near": "Ir 1.74 -2.24 0.15; Ir 0.18 0.61 2.81; Ir -0.01 1.29 -2.61; Ta 2.61 0.15 1.42; Ta -2.53 0.44 -1.56; Ir 2.53 1.31 -1.15; Ta -2.25 1.53 1.43; Ir -0.99 -1.37 -2.78; Ta 2.17 -1.06 -2.25; Ta -2.49 -2.35 -0.48; Ta -1.87 -1.38 2.57; Ir -0.73 -3.25 1.16; Ta -1.12 3.24 -0.85"}}}, {"hop": 3, "cell": 2, "between_sites_of": "Ir", "no_barrier": "The guest hardly rests at its start, as its path rises by under 0.05 eV, on the band or in the single points.", "no_binding": "The pair falls from its start with hardly any barrier, so that is no resting place.", "substitution_energy_eV": {"r²SCAN": 3.75, "PBEsol": 3.37, "RPBE": 3.59}, "barrier_of_the_host's_own_atom_eV": {"r²SCAN": 1.31, "PBEsol": 1.44, "RPBE": 1.19}, "vacancy's_formation_energy_with_no_guest_eV": {"r²SCAN": 3.1, "PBEsol": 3.02, "RPBE": 2.92}, "in_r²SCAN": {"with_no_vacancy": {"distance_from_the_site_Å": 0.1, "neighbours": {"Ir": {"count": 6, "shortest_Å": 2.69, "mean_Å": 2.86}, "Ta": {"count": 6, "shortest_Å": 2.82, "mean_Å": 2.92}}, "charge_e": -0.05, "volume_Å³": 18.8, "moment_μB": 0.0}, "at_the_start": {"neighbours": {"Ir": {"count": 3, "shortest_Å": 2.85, "mean_Å": 2.95}, "Ta": {"count": 6, "shortest_Å": 2.78, "mean_Å": 2.97}}, "charge_e": -0.33, "volume_Å³": 23.3, "moment_μB": 0.0, "atoms_near": "Ta 2.36 -0.40 1.42; Ta 0.41 -2.78 0.17; Ta 0.65 2.35 -1.46; Ir 0.73 2.46 1.22; Ta -1.75 -0.71 -2.14; Ir -2.29 -1.44 0.92; Ir -0.41 -1.55 2.69; Ta -2.95 1.01 0.46; Ta 0.40 0.80 3.25"}}}, {"hop": 4, "cell": 3, "between_sites_of": "Ir", "barrier_eV": {"r²SCAN": 0.31, "PBEsol": 0.32, "RPBE": 0.28}, "end_over_start_eV": {"r²SCAN": 0.11, "PBEsol": 0.12, "RPBE": 0.12}, "substitution_energy_eV": {"r²SCAN": 2.6, "PBEsol": 2.3, "RPBE": 2.56}, "binding_to_the_vacancy_eV": {"r²SCAN": 0.32, "PBEsol": 0.35, "RPBE": 0.31}, "activation_over_the_host's_own_atom_eV": {"r²SCAN": -0.82, "PBEsol": -0.88, "RPBE": -0.81}, "barrier_of_the_host's_own_atom_eV": {"r²SCAN": 0.81, "PBEsol": 0.84, "RPBE": 0.77}, "vacancy's_formation_energy_with_no_guest_eV": {"r²SCAN": 2.31, "PBEsol": 2.32, "RPBE": 2.15}, "log10_of_the_hop's_rate_per_s": {"100 °C": {"r²SCAN": 8.7, "PBEsol": 8.6, "RPBE": 9.2, "spread": 0.6}, "400 °C": {"r²SCAN": 10.8, "PBEsol": 10.8, "RPBE": 11.1, "spread": 0.3}}, "in_r²SCAN": {"with_no_vacancy": {"distance_from_the_site_Å": 0.2, "neighbours": {"Ir": {"count": 4, "shortest_Å": 2.64, "mean_Å": 2.86}, "Ta": {"count": 8, "shortest_Å": 2.86, "mean_Å": 3.1}}, "charge_e": -0.19, "volume_Å³": 21.1, "moment_μB": 0.0}, "at_the_start": {"neighbours": {"Ir": {"count": 3, "shortest_Å": 2.67, "mean_Å": 2.87}, "Ta": {"count": 9, "shortest_Å": 2.89, "mean_Å": 3.18}}, "charge_e": -0.28, "volume_Å³": 23.0, "moment_μB": 0.0, "atoms_near": "Ir -0.32 -0.48 2.61; Ir -1.22 -1.09 -2.16; Ta 1.63 1.79 1.59; Ta -0.68 -2.76 0.56; Ta 0.34 1.16 -2.65; Ta -1.21 2.17 1.77; Ta -2.29 1.60 -1.27; Ta 3.07 -0.49 -0.20; Ir 2.14 2.24 -0.98; Ta 1.92 -2.28 1.91; Ta -0.08 3.51 -0.48"}, "at_the_top": {"neighbours": {"Ir": {"count": 4, "shortest_Å": 2.66, "mean_Å": 3.08}, "Ta": {"count": 8, "shortest_Å": 2.76, "mean_Å": 3.16}}, "charge_e": -0.15, "volume_Å³": 22.7, "moment_μB": 0.0, "atoms_near": "Ir -1.91 -0.17 -1.84; Ta -1.51 -1.99 1.17; Ta 2.75 0.32 0.22; Ta 1.30 -1.37 2.29; Ta -0.28 2.02 -2.21; Ir -0.99 0.41 2.83; Ta 1.03 2.03 2.01; Ir 2.14 0.95 -2.30; Ir 1.49 2.96 -0.45; Ta -0.92 -2.70 -2.10; Ta 1.03 -3.42 -0.10; Ta 1.88 -1.88 -2.42"}, "moving_most_across_the_top": "the guest", "at_the_end": {"neighbours": {"Ir": {"count": 2, "shortest_Å": 2.67, "mean_Å": 2.82}, "Ta": {"count": 8, "shortest_Å": 2.74, "mean_Å": 3.03}}, "charge_e": -0.32, "volume_Å³": 22.5, "moment_μB": 0.0}, "jump_Å": 1.89, "neighbours_left_behind": 6, "other_atoms_that_moved_over_1_Å": [], "band": [[0.0, 0.0], [0.2, 0.07], [0.5, 0.18], [0.9, 0.34], [1.1, 0.36], [1.5, 0.26], [1.9, 0.16]], "moved_with_spin": false, "rise_in_the_cell's_pressure_from_start_to_top_GPa": 0.16, "estimated_change_at_a_relaxed_volume_eV": {"barrier": 0.0}}}], "run_times": ["r²SCAN relaxations and elastic bands in our DFT code, for a hop into a vacancy, 3 runs (99 atoms): 33 to 50 s each on one H200.", "searches for lower electronic states, and single points in r²SCAN, PBEsol and RPBE, in our DFT code, 6 runs (99 to 100 atoms): 58 to 162 s each on one H200.", "a search for paths on the learned potential PET-MAD-S 1.6, 4 runs (99 atoms): 25 to 336 s each on 4 vCPUs (Intel Xeon).", "r²SCAN relaxations and elastic bands in our DFT code, for a hop into a vacancy, 5 runs (99 atoms): 21 to 97 s each on one H100.", "searches for lower electronic states, and single points in r²SCAN, PBEsol and RPBE, in our DFT code, 9 runs (99 to 100 atoms): 60 to 196 s each on one H100.", "r²SCAN relaxations in our DFT code, of a guest on the host's site, 4 runs (100 atoms): 402 to 609 s each on 8 vCPUs (AMD EPYC 9755).", "r²SCAN relaxation of an element's crystal in our DFT code, 3 runs (1 to 2 atoms): 9 to 37 s each on 8 vCPUs (AMD EPYC, Intel Xeon 6975P-C).", "PBEsol relaxation of an element's crystal in our DFT code, 3 runs (1 to 2 atoms): 7 to 53 s each on 8 vCPUs (AMD EPYC, Intel Xeon Platinum 8488C).", "RPBE relaxation of an element's crystal in our DFT code, 3 runs (1 to 2 atoms): 7 to 24 s each on 8 vCPUs (AMD EPYC, AMD EPYC 9755)."]}